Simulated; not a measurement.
{"formula": "Eu2As2O7", "space_group": "P1", "property": "a calculation that gave no result", "of": {"calculation": "the analysis of the Fermi level"}, "method": {"name": "the analysis of the Fermi level, for the crystal as relaxed in r²SCAN", "program": "dft"}, "notes": ["The remaining notes are on the crystal's structure and ground state.", "r²SCAN can make the volume of a compound of divalent Eu 5% too small. It also binds trivalent Eu too weakly, by about 0.6 eV for each Eu atom beyond its usual error, in our test against measurement.", "r²SCAN can choose the wrong magnetic order in a metal."], "caution": "The crystal's structure or ground state is in some doubt; see the notes after the results.", "structure": {"cell": {"a": 6.92, "b": 6.964, "c": 7.101, "alpha": 91.6, "beta": 93.43, "gamma": 115.02}, "sites": [["Eu", "1a", 0, 0, 0], ["Eu", "1a", 0.0067, 0.5379, 0.299], ["Eu", "1a", 0.4899, 0.1006, 0.3719], ["Eu", "1a", 0.5095, 0.6239, 0.6523], ["As", "1a", 0.0149, 0.4784, 0.8132], ["As", "1a", 0.0225, 0.0628, 0.503], ["As", "1a", 0.4658, 0.5602, 0.184], ["As", "1a", 0.5747, 0.1543, 0.8687], ["O", "1a", 0.0391, 0.6695, 0.9864], ["O", "1a", 0.0671, 0.9191, 0.3231], ["O", "1a", 0.1267, 0.6122, 0.6203], ["O", "1a", 0.213, 0.3692, 0.1619], ["O", "1a", 0.2743, 0.2391, 0.5757], ["O", "1a", 0.3727, 0.1455, 0.9895], ["O", "1a", 0.4304, 0.7389, 0.3332], ["O", "1a", 0.5129, 0.971, 0.6908], ["O", "1a", 0.5794, 0.6747, 0.9914], ["O", "1a", 0.6297, 0.4833, 0.3217], ["O", "1a", 0.7018, 0.3894, 0.7501], ["O", "1a", 0.7533, 0.1597, 0.044], ["O", "1a", 0.8697, 0.1812, 0.4198], ["O", "1a", 0.8937, 0.8991, 0.6697]], "relaxed_in": "r²SCAN", "starting_structure": "a guess, made by putting other elements into another crystal's structure, and relaxing or resizing it with learned potentials"}, "ground_state": {"method": "r²SCAN", "program": "dft", "energy_above_hull_meV_per_atom": 0, "magnetic_order": "ferromagnetic", "kind_of_order_is_decided_in_this_method": false}, "notes_on_the_results": {"notes": ["The DFT code has no result, since this run didn't finish.", "The remaining notes are on the crystal's structure and ground state.", "Learned potentials relaxed some other structures of this formula and put them higher, and DFT didn't calculate them, so one may still be lower.", "Its Eu has a moment of about 6 μB, which marks it as trivalent, or nearly so. The real trivalent ion has no moment in its ground state, since its orbital moment, which is left out here, cancels its spin. r²SCAN also puts its one empty majority-spin 4f level at or just above the Fermi level, which closes any real gap or makes it far too narrow.", "The magnetic order is undecided, since the lowest states are too close to rank with confidence.", "The ground state's Fermi level lies less than 0.1 eV above a gap of about 0.4 eV, with 2 electrons between them for every 22 atoms, and less than 0.1 eV below a gap of about 2.2 eV, with 2 holes between them for every 22 atoms. r²SCAN puts europium's filled 4f states too high, which often closes a gap, and then makes its magnetic order unreliable. In that functional the crystal's electrons nearly fill whole bands, so the real one may well be a semiconductor."]}, "run_times": {"this_calculation": ["r²SCAN single point with density of states, with its SCF unconverged, 3 runs (22 atoms, 1,210-point k-mesh for the density of states, spin-polarised): from 22 min (180 k-points) to 2.4 h (648 k-points) on 16 vCPUs (Intel Xeon), summing to 3.5 h.", "r²SCAN single point with density of states (22 atoms, 180 k-points, 1,210-point k-mesh for the density of states, spin-polarised): 45 min on 32 vCPUs (Intel Xeon).", "r²SCAN single point with density of states, out of memory (22 atoms, 648 k-points, 1,210-point k-mesh for the density of states, spin-polarised): 6 s on 32 vCPUs (Intel Xeon).", "Together these used 81 vCPU-hours."]}}